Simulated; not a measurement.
{"material": "amorphous Si₅₆Mg₄₄ oxide", "nominal_atomic_percent": {"Mg": 17.19, "O": 60.94, "Si": 21.88}, "how_its_cells_were_made": "The learned potential PET-MAD-S 1.6 cooled 6 melts of about 100 atoms (starting temperature 3500 to 4200 K) at 77 to 93 K/ps, with its pressure corrected to DFT's, to 45% of their starting temperature, and then to 300 K in a few ps. VASP, in r²SCAN+rVV10 without spin, then relaxed each glass's atoms and volume at 0 K. Springs kept the hot anions from pairing. So fast a quench leaves more disorder than a real glass has, and the composition may really crystallise or unmix.", "cell": "Number 4 of 6. One cell's values scatter about the glass's.", "atoms_in_the_cell": {"Mg": 17, "O": 61, "Si": 22}, "structure": {"method": "A learned potential's quench, last relaxed in r²SCAN+rVV10 by our DFT code.", "cubic_cell_side_angstrom": 10.718, "positions_angstrom": {"Mg": [[7.95, 4.73, 4.4], [10.69, 3.71, 4.7], [4.8, 7.9, 9.39], [7.74, 7.75, 0.45], [4.67, 6.01, 0.76], [6.56, 7.54, 5.75], [6.68, 10.37, 7.09], [10.15, 6.79, 6.14], [2.82, 4.58, 5.46], [8.81, 1.69, 3.08], [4.33, 2.08, 6.88], [10.49, 9.45, 4.03], [1.0, 6.85, 3.15], [8.43, 4.96, 7.34], [3.75, 4.36, 9.03], [2.78, 7.51, 6.37], [5.88, 2.3, 3.87]], "O": [[1.46, 3.58, 0.93], [1.81, 2.96, 4.98], [1.36, 1.43, 9.43], [6.51, 8.73, 8.33], [9.59, 2.08, 4.8], [1.26, 3.75, 8.29], [10.01, 10.36, 0.05], [3.3, 7.4, 0.1], [6.58, 3.49, 5.31], [10.09, 1.97, 1.2], [0.77, 8.19, 10.16], [5.14, 5.83, 9.39], [3.76, 9.57, 1.97], [8.44, 7.56, 6.97], [0.95, 8.25, 6.34], [4.49, 7.57, 5.28], [7.5, 6.66, 4.13], [1.48, 8.85, 3.14], [7.15, 0.79, 3.67], [1.5, 0.04, 1.28], [7.57, 6.63, 9.48], [4.82, 0.22, 7.25], [9.76, 2.67, 9.35], [3.79, 4.36, 0.4], [10.68, 1.86, 7.12], [9.45, 4.91, 5.64], [3.69, 2.4, 8.72], [6.17, 9.22, 2.79], [3.33, 1.75, 0.51], [8.25, 0.7, 6.79], [2.25, 10.48, 6.94], [1.12, 6.23, 1.14], [8.88, 8.57, 9.54], [7.78, 2.72, 0.38], [10.13, 7.39, 4.2], [0.04, 9.86, 8.27], [9.83, 4.49, 0.56], [4.23, 1.97, 4.91], [5.64, 3.0, 2.07], [7.28, 4.16, 8.72], [2.4, 0.55, 3.65], [4.34, 4.12, 6.84], [3.4, 10.53, 9.39], [6.47, 9.48, 5.41], [10.02, 0.11, 2.74], [3.68, 8.46, 7.87], [10.22, 5.83, 8.01], [4.6, 7.04, 2.59], [2.55, 6.22, 4.17], [6.53, 5.75, 6.57], [1.9, 5.92, 9.31], [8.86, 7.39, 1.88], [1.87, 5.72, 6.74], [4.77, 5.11, 4.53], [6.64, 5.04, 0.61], [8.03, 3.65, 2.76], [8.46, 9.14, 3.86], [0.26, 4.81, 3.04], [3.11, 3.01, 2.79], [10.55, 10.49, 5.73], [5.74, 8.06, 0.55]], "Si": [[2.31, 10.08, 2.53], [7.02, 9.94, 3.98], [9.6, 1.15, 6.12], [9.35, 2.98, 0.14], [5.01, 8.55, 1.94], [1.0, 5.34, 8.06], [1.8, 6.99, 10.54], [2.84, 2.06, 4.09], [6.66, 5.26, 9.64], [3.59, 10.07, 7.82], [0.41, 2.39, 8.55], [5.61, 4.61, 5.92], [0.46, 4.72, 1.46], [8.66, 7.53, 3.44], [7.88, 7.89, 8.42], [10.37, 9.24, 9.69], [3.04, 3.19, 1.2], [6.97, 3.61, 1.5], [10.64, 0.42, 1.32], [0.79, 9.76, 6.85], [2.97, 1.35, 9.71], [4.12, 6.57, 4.1]]}}, "density": {"method": "The volume that VASP's r²SCAN+rVV10 gave after the learned potential's quench.", "known_error": "It was 4% from the measured density (root mean square) in 45 oxide glasses and dense films.", "g_per_cm3": 2.71}, "thermal_conductivity": {"method": "Calculated by the harmonic theory of Allen and Feldman, in r²SCAN+rVV10 without spin, by our plane-wave PAW DFT code. That relaxed the cell's atoms again at its volume, to 0.003 eV/Å, and found its force constants by perturbation theory, at 500 eV and Γ. They were interpolated to 4×4×4 wavevectors, with the long-ranged forces of the Born charges. A mode's diffusivity sums its couplings to the others by the heat flux, and we gave that sum's delta function a Gaussian's standard deviation of 1.4 meV, which is four spacings of the lower half of the modes. The modes have Bose–Einstein statistics, and the structure is frozen at every temperature. Anharmonicity, the long free paths of sound waves, any electrons' heat and a film's interfaces are left out.", "known_error": "It usually reads low, and it failed its check on films. For about 55 bulk oxide glasses at room temperature, it gave a median 0.8 of the measured value, and 0.65 to 1.1 for eight in ten. About a quarter of those were measured as diffusivities, which we multiplied by our own heat capacities. For 19 oxide and nitride films the median was 0.8 too, but that range was 0.5 to 1.6, and it predicted the changes between one laboratory's films no better than assuming none. In–Zn and In–Ga–Zn oxides read 0.45 to 0.75, and no oxide of Hf or Zr could be checked. Other temperatures are nearly unchecked, and the cold values can be much lower still, as Si₃N₄'s was at 100 K.", "at_300_k_w_per_m_k": 1.09, "along_x_y_and_z_at_300_k_w_per_m_k": [1.09, 1.12, 1.08], "by_temperature_w_per_m_k": {"100 K": 0.512, "150 K": 0.745, "200 K": 0.906, "250 K": 1.02, "300 K": 1.09, "400 K": 1.2, "500 K": 1.26, "600 K": 1.29}}, "dielectric_response": {"method": "Perturbation theory in r²SCAN+rVV10 by our DFT code, on a shifted 2×2×2 mesh, with the ions' part from the harmonic modes at Γ. One soft mode can dominate that part in a cell.", "known_error": "These weren't themselves checked against measurements. In 356 oxide cells both constants were a median 2% above those of a method in VASP, whose static constant erred by about 25% against measured oxides. That one was 1.6 to 1.8 times too high for five of nine films with much La or Zr, and only 0.4 to 0.6 of the four highest measured constants, those of Nb₂O₅, SrTa₂O₆, LaLuO₃ and a bismuth borate.", "electronic_dielectric_constant": 2.5, "static_dielectric_constant": 6.18, "mean_born_charges_e": {"Mg": 2.02, "O": -1.69, "Si": 3.11}}, "run_times": ["r²SCAN+rVV10 relaxation, perturbation theory with a field and Allen–Feldman sums in our DFT code (100 atoms): 358 s on 16 vCPUs (AMD EPYC)."]}